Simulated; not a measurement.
{"formula": "AgC3N2H6S", "space_group": "P-1", "property": "point defect", "of": {"defect": "C vacancy", "site": ["C", "2i", 0.4997, 0.7169, 0.6337]}, "method": {"name": "r²SCAN+rVV10 supercell at one k-point, searched from several starting structures in PBEsol, corrected for its size, and set against HSE06's band edges", "program": "VASP 6.6.1, with our DFT code for the band edges and the permittivity, and pydefect 0.10.1 for the correction"}, "notes": ["Charges from +2 to −2 were calculated, in a supercell of 104 atoms whose images lie 9.8 Å apart. There, at one mean-value k-point, away from Γ, VASP relaxed 16 defect structures with PBEsol, and then, with r²SCAN+rVV10, the best at each charge that the defect held. A relaxation stops, often at its first step in the second functional, once it is predicted to gain under 4 meV more in the first or 8 meV in the second, and that gain is counted. One that runs out of steps may have up to 50 meV left. The size correction (after Kumagai and Oba) uses a static permittivity of 3.7 to 5.5 by axis. Of three sites it is on the one that is lowest at a charge of 0, by 0.62 and 2.10 eV in PBEsol. Its other charges were started only there, and on another site its levels may differ.", "Only the nearest neighbours are listed, so longer bonds may be left out.", "The remaining notes are on the crystal's structure and ground state.", "r²SCAN+rVV10 puts Cu's and Ag's filled d levels too high, so such a compound's gap is typically 0.6 to 1.1 eV too narrow, and can close."], "caution": "Some of these results are doubtful; see the notes after them.", "values": {"stable_charges": null, "transition_levels": null, "formation_energy_with_fermi_level_at_valence_band_top_eV": null, "formation_energy_with_fermi_level_in_mid_gap_eV": null}, "structure": {"cell": {"a": 5.909, "b": 6.994, "c": 7.371, "alpha": 73.72, "beta": 70.31, "gamma": 81.85}, "sites": [["Ag", "2i", 0.0287, 0.1491, 0.1051], ["C", "2i", 0.3915, 0.7541, 0.1337], ["C", "2i", 0.4621, 0.0629, 0.4116], ["C", "2i", 0.4997, 0.7169, 0.6337], ["N", "2i", 0.2424, 0.6766, 0.6912], ["N", "2i", 0.3988, 0.2592, 0.9345], ["H", "2i", 0.1904, 0.7002, 0.5679], ["H", "2i", 0.2215, 0.5295, 0.7613], ["H", "2i", 0.2708, 0.0466, 0.4383], ["H", "2i", 0.3956, 0.3421, 0.4953], ["H", "2i", 0.4381, 0.9907, 0.7216], ["H", "2i", 0.4358, 0.3632, 0.242], ["S", "2i", 0.0977, 0.7668, 0.2354]], "relaxed_in": "r²SCAN+rVV10", "starting_structure": "a measured one from the Crystallography Open Database"}, "ground_state": {"method": "r²SCAN+rVV10", "program": "our DFT code", "energy_above_hull_meV_per_atom": 168, "magnetic_order": "none"}, "notes_on_the_results": {"notes": ["The band edges are HSE06's, by our DFT code, 4.4 eV apart. Aligned by the mean electrostatic potential, HSE06's valence-band top lies 0.56 eV below r²SCAN+rVV10's, and its conduction-band bottom 0.43 eV above r²SCAN+rVV10's, whose gap is 3.42 eV with the supercell's settings. Unless it is said below, a deep level stays put while those edges move, so its depth changes by that edge's shift.", "The defect's levels aren't settled, since at a charge of −2 a run didn't finish or didn't settle.", "The study goes on without counting those runs of the defect, so none of the numbers below is settled. As the Fermi level rises through the gap, the defect's charge goes from 0 to −1. (0/−1) lies 4.19 eV above the valence-band top and 0.22 eV below the conduction-band bottom.", "At a charge of 0, one H atom nearby moves 1.6 Å, into the empty site, and then has 1 N at 1.02 Å, while one other H atom moves 1.3 Å, and 4 atoms have between them formed 1 H–N bond of 1.02 Å and 1 C–H bond of 1.09 Å. At a charge of −1, with one unpaired electron and 56% of the atoms' spin on three Ag and one C, one H atom nearby moves 1.7 Å, into the empty site, and then has 1 N at 1.02 Å, while one other H atom moves 1.2 Å, and 4 atoms have between them formed 1 H–N bond of 1.02 Å and 1 C–H bond of 1.10 Å.", "Formation energy, not settled: −0.30 eV with the Fermi level in mid-gap (−0.30 eV at the valence-band top and −0.52 eV at the conduction-band bottom), with a chemical potential, counted from the element at 0 K, of 0.00 eV for C, in equilibrium with elemental C and solid C₃H₆N₆. By these energies the crystal can't form from H₂ and N₂ at 1000 K and 1 bar (−0.71 eV for H and −1.03 eV for N), so, of the growths that its competing phases allow, the one that needs the least of those gases is taken, whether or not it is the best. Where the energy is below zero, the defect would form until it had moved the Fermi level. These energies put the crystal 168 meV per atom above its competing phases of other formulas, so it is taken as level with them, which narrows the chemical potentials' range or fixes them.", "At a charge of −1 the defect can capture a hole from the valence-band top, which frees 4.19 eV. Its luminescence isn't settled, since its levels aren't, so these numbers are only for information. The atoms then move, by 6.0 amu^½ Å in mass-weighted distance, and give 0.57 eV to phonons, so the emission peaks at 3.62 eV. Of that relaxation, 0.12 eV is the correction for the cell's size, mostly for the ions' polarisation beyond it. The motion and its forces are only those within the cell. By the forces that set off that motion, the phonons' mean energy is 61 meV, and so the Huang–Rhys factor is 9.3. That makes the band 0.44 eV wide at half its height in the cold, and 0.48 eV at 300 K. The two states' parabolas cross 5.7 eV up, which is the classical barrier to capture without light. Any error in HSE06's gap passes into these energies.", "At a charge of −2 at least one starting structure didn't settle, or rearranged the whole cell, and is left out. (0/−1) lies inside r²SCAN+rVV10's own conduction band, and is in the gap only if it really stays put while that edge moves to HSE06's.", "The remaining notes are on the crystal's structure and ground state.", "Its volume ends 6% smaller than in the measured structure from which it began. The calculation leaves out thermal and zero-point expansion."], "on_the_method": {"known_error": "This sort of defect wasn't checked systematically, but donors' levels deeper than 0.1 eV were 0.4 eV from measured ones on average, and anion vacancies' 0.6 eV; formation energies were 0.5 eV off for Schottky and Frenkel pairs, nearly all in halides, and a like calculation of neutral oxygen vacancies was 0.8 eV off."}}, "run_times": {"this_property": ["Our DFT code, r²SCAN single point (26 atoms, 36 k-points): 14 s on 4 vCPUs (AMD EPYC).", "Our DFT code, r²SCAN single point (26 atoms, 175 k-points): 17 s on 16 vCPUs (AMD EPYC).", "Our DFT code, r²SCAN single point with band energies, 2 runs (26 atoms, 36 k-points): 8 s (bands at 156 k-points) and 10 s (bands at 59 k-points) on 16 vCPUs (AMD EPYC).", "Our DFT code, HSE06 single point with band energies (26 atoms, 24 k-points, bands at 2 k-points): 87 s on 16 vCPUs (AMD EPYC).", "Our DFT code, r²SCAN single point with band energies (26 atoms, 75 k-points, bands at 4 k-points): 8 s on 16 vCPUs (AMD EPYC).", "Our DFT code, r²SCAN DFPT Γ-point phonons, permittivity and Born charges with their ground state (26 atoms, 36 k-points, further k-points of its own for the field's response): 53 s on 16 vCPUs (AMD EPYC).", "pydefect, finite-size charge corrections, 15 runs: 2 to 4 s each on 4 vCPUs (Intel Xeon), summing to 37 s.", "Its runs, timed or not, include those on the perfect crystal, and any on an element, but not those behind its hull of competing phases."]}}